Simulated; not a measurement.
{"formula": "CoPdF6", "space_group": "R-3", "property": "lattice thermal conductivity", "of": {"temperature_K": 600}, "method": {"name": "the phonons' Boltzmann equation with three-phonon, four-phonon and isotope scattering but none by spins, and wave-like tunnelling between branches, on forces from r²SCAN+U", "program": "The DFT code, phono3py 4.13 and FourPhonon 1.3, with our own scripts for the force constants", "known_error": "In our test of r²SCAN near 300 K on 7 crystals with such strongly damped phonons, it was typically a factor of 1.4 from the measured value, and mostly too low. None of those was a metal or a magnet, or held hydrogen."}, "notes": ["The crystal is taken as perfectly ordered, and any mixing of its elements on one kind of site, as in a solid solution, would usually lower the conductivity, and greatly if their masses differ widely.", "The conductivity is a mean over directions, for the perfect lattice as it is at 0 K, whether or not that survives to this temperature.", "The force constants were fitted to the forces in 170 randomly displaced supercells, with Born charges found by perturbation theory with PBEsol+U, on the crystal as relaxed in that, with a U of 3.32 eV on Co.", "The forces are those of the ferromagnetic state that was calculated, at 0 K. Heat that the spins carry is left out, and so is their scattering of phonons. That scattering would lower the lattice's part, above all where the spins are disordered. In our test at 300 K, MnF₂, MnO and MnTe, and NiO and Fe₂O₃ with a U, came out at 0.7 to 1.4 times their measured conductivities, but Cr₂O₃ at 3.4 times.", "The strongest bonds set the cubic forces' share, which says little of a loosely held atom.", "The carriers' medians are weighted by the heat that each mode carries, and that of the free path needn't be the product of the other two. These medians follow whichever modes still carry the heat, so more scattering can raise them.", "Branches are counted from the lowest at each wavevector.", "The phonons' mesh has 1,089 wavevectors, and a listed mode's share of the heat is that of all its equivalent wavevectors together. The modes nearest Γ also stand for the longer waves that the mesh misses, so their shares, and those of the lowest frequencies, depend on the mesh.", "Tunnelling between branches is in the conductivity, and is left out of the shares of the heat and of the medians.", "The heat capacity and the diffusivity too are the vibrations' alone.", "Wavevectors q are in the reciprocal axes of the conventional cell.", "The remaining notes are on the crystal's structure and ground state.", "In our tests on five chlorides and bromides, the gap in r²SCAN with a U was up to 1.5 eV too narrow. We have tested no fluoride, whose gap may be several eV too narrow.", "r²SCAN+U can choose the wrong magnetic order, or give one to a crystal that really has none."], "caution": "Some of these results are doubtful; see the notes after them.", "values": {"conductivity_W_per_m_K": 5.0, "conductivity_by_axis_W_per_m_K": {"a": 4.4, "b": 4.4, "c": 6.3}, "isotopically_pure_conductivity_W_per_m_K": 5.0, "conductivity_in_100_nm_grains_W_per_m_K": 4.1, "conductivity_by_axis_within_one_100_nm_grain_W_per_m_K": {"a": 3.6, "b": 3.6, "c": 5.1}, "frequency_below_which_heat_is_carried_in_100_nm_grains_cm-1": {"50%": 74, "90%": 185}, "percent_of_heat_by_the_lowest_three_branches_in_100_nm_grains": 85, "lattice_thermal_diffusivity_mm2_per_s": 1.5, "isochoric_heat_capacity_MJ_per_m3_K": 3.25, "heat_carriers": {"median_free_path_nm": 14, "median_speed_km_per_s": 3.2, "median_lifetime_ps": 4.3, "percent_of_heat_capacity_that_carries_half_the_heat": 1.8}, "frequency_below_which_heat_is_carried_cm-1": {"50%": 67, "90%": 160}, "percent_of_heat_by_frequency_cm-1": {"0 to 50": 34, "50 to 100": 45, "100 to 150": 10, "150 to 200": 3, "200 to 250": 1, "250 to 300": 2, "over 300": 4}, "percent_of_heat_by_branch": {"1": 37, "2": 32, "3": 19, "4": 0, "5": 1, "6": 2, "7 to 24": 9}, "modes_that_carry_the_most_heat": [{"branch": 1, "at": "q = (1/11, 0, 0)", "equivalent_wavevectors": 6, "frequency_cm-1": 18, "speed_km_per_s": 4.1, "lifetime_ps": 32, "percent_of_heat": 4.7}, {"branch": 2, "at": "q = (1/11, 0, 0)", "equivalent_wavevectors": 6, "frequency_cm-1": 20, "speed_km_per_s": 4.2, "lifetime_ps": 21, "percent_of_heat": 3.2}, {"branch": 3, "at": "q = (1/11, 0, 0)", "equivalent_wavevectors": 6, "frequency_cm-1": 30, "speed_km_per_s": 5.0, "lifetime_ps": 10, "percent_of_heat": 2.3}, {"branch": 2, "at": "q = (0, 1/11, 1/3)", "equivalent_wavevectors": 6, "frequency_cm-1": 26, "speed_km_per_s": 3.2, "lifetime_ps": 24, "percent_of_heat": 2.1}, {"branch": 1, "at": "q = (1/11, 0, 1/3)", "equivalent_wavevectors": 6, "frequency_cm-1": 22, "speed_km_per_s": 2.1, "lifetime_ps": 36, "percent_of_heat": 1.4}, {"branch": 3, "at": "q = (0, 0, 1/3)", "equivalent_wavevectors": 2, "frequency_cm-1": 37, "speed_km_per_s": 4.5, "lifetime_ps": 15, "percent_of_heat": 1.2}, {"branch": 1, "at": "q = (2/11, 0, 0)", "equivalent_wavevectors": 6, "frequency_cm-1": 36, "speed_km_per_s": 4.0, "lifetime_ps": 11, "percent_of_heat": 1.2}, {"branch": 2, "at": "q = (1/11, 1/11, 1/3)", "equivalent_wavevectors": 6, "frequency_cm-1": 37, "speed_km_per_s": 3.7, "lifetime_ps": 13, "percent_of_heat": 1.2}], "heat_capacity_weighted_anharmonic_linewidth_percent_of_frequency": 4.8, "cubic_forces_at_classical_thermal_displacements_percent_of_harmonic": 25, "four_phonon_percent_of_heat_carrying_phonons_scattering": 14, "tunnelling_percent_of_conductivity": 9}, "structure": {"cell": {"a": 4.966, "c": 13.575}, "sites": [["Co", "3a", 0, 0, 0], ["Pd", "3b", 0, 0, 0.5], ["F", "18f", 0.0077, 0.3573, 0.2486]], "relaxed_in": "r²SCAN+U (U = 2.3 eV on Co)", "starting_structure": "a calculated one from the Alexandria database"}, "ground_state": {"method": "r²SCAN+U", "program": "dft", "energy_above_hull_meV_per_atom": 0, "magnetic_order": "ferromagnetic"}, "notes_on_the_results": {"notes": ["The conductivity would be 16% higher without four-phonon scattering, and 1% lower in the relaxation-time approximation.", "Our own correction for the longest sound waves, which phono3py's mesh samples poorly, gives 8% of the conductivity.", "The grains' walls are taken to scatter every phonon. The conductivity in grains includes 0.47 W/(m K) of tunnelling, which was calculated again with the walls' scattering added to the modes' widths. The values by axis within one grain include tunnelling.", "Tunnelling isn't calculated again for the mean values without four-phonon scattering and with one isotope of each element, but is held at 0.46 W/(m K).", "By the fitted force constants, the lowest optical mode at Γ is 150 cm⁻¹, with 100% of its kinetic energy on F; and the lowest mode of the waves that double the cell, at q = (0, 1/2, 1), is 74 cm⁻¹, with 41% of its kinetic energy on Pd, 34% on F and 25% on Co. A mode can be low because its atoms are heavy, so these shares needn't show which atom is held most loosely.", "At 600 K its phonons are strongly damped. Heat then also shifts their frequencies, which is left out, and can change the value by a third or more.", "A separate calculation of its harmonic spectrum, by frozen waves, found no imaginary mode at its own wavevectors."]}, "run_times": {"this_property": ["Drawing of randomly displaced supercells: 2 s on 4 vCPUs (AMD EPYC).", "r²SCAN+U single point, 158 runs (spin-polarised): from 13 s (32 atoms, 12 k-points) to 1.9 min (40 atoms, 50 k-points) on 16 vCPUs (AMD EPYC), summing to 65 min.", "r²SCAN+U single point, 16 runs (24 atoms, 18 k-points, spin-polarised): 33 to 41 s each on 4 vCPUs (AMD EPYC), summing to 9.9 min.", "PBEsol+U single point, 5 runs (8 atoms, spin-polarised): from 5 s (4×4×4 k-mesh, light settings) to 14 s (432 k-points) on 4 vCPUs (AMD EPYC), summing to 37 s.", "PBEsol+U search for the lowest filling of the orbitals, 2 runs (8 atoms, 3×3×3 k-mesh, spin-polarised, light settings): 3 to 9 s each on 4 vCPUs (AMD EPYC).", "PBEsol+U relaxation (8 atoms, 98 k-points, spin-polarised, 6 steps): 12 s on 4 vCPUs (AMD EPYC).", "PBEsol+U single point with band energies, 3 runs (8 atoms, 432 k-points, spin-polarised): from 14 s (bands at 75 k-points) to 21 s (bands at 114 k-points) on 4 vCPUs (AMD EPYC), summing to 50 s.", "PBEsol+U DFPT permittivity and Born charges with their ground state (8 atoms, 245 k-points, further k-points of its own for the field's response, spin-polarised): 57 s on 16 vCPUs (AMD EPYC).", "phono3py and FourPhonon, phonon Boltzmann transport with three-phonon scattering and randomly sampled four-phonon processes, after a fit of force constants to given forces (8 atoms, 1,089 three-phonon q-points): 5.2 min on 16 vCPUs (AMD EPYC).", "Together these used 20 vCPU-hours."]}}